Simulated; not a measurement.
{"formula": "In2TeSe4", "space_group": "I4/m", "property": "point defect", "of": {"defect": "As on Te's site"}, "method": {"name": "HSE06 supercell at one k-point, with the atoms held where r²SCAN+rVV10 left them after a search in PBEsol, and corrected for its size", "program": "VASP 6.6.1, with our DFT code for the band gap and the permittivities, and pydefect 0.10.1 for the correction", "known_error": "Only two deep acceptors' levels were checked, which were 0.06 and 0.13 eV deeper than measured."}, "notes": ["Charges from +1 to −1 were calculated, in a supercell of 56 atoms whose images lie 12.8 Å apart. There, at one mean-value k-point, away from Γ, VASP relaxed nine defect structures with PBEsol, and then, with r²SCAN+rVV10, the best at each charge that the defect held. A relaxation stops, often at its first step in the second functional, once it is predicted to gain under 4 meV more in the first or 8 meV in the second, and that gain is counted. One that runs out of steps may have up to 50 meV left. The size correction (after Kumagai and Oba) uses a static permittivity of 10 to 23 by axis.", "VASP then ran HSE06 on three of the defect's structures and on the perfect cell, with the atoms held. Those are the states that were stable in r²SCAN or might become so, and the hybrid hasn't tested any other charge. The valence-band top is the perfect cell's highest level, moved by r²SCAN's step from its k-point to the true top, and the gap of 2.1 eV is HSE06's by our DFT code. These values leave out spin–orbit coupling, which hardly changes the ground state's gap.", "This As has no valence electron left to give once the defect's charge is −1, so at +1 the further holes are on the host's atoms. Only the nearest neighbours are listed, so longer bonds may be left out.", "The remaining notes are on the crystal's structure and ground state.", "The gap in r²SCAN+rVV10 is typically 20 to 30% too narrow, by our tests."], "structure": {"cell": {"a": 7.566, "c": 6.965}, "sites": [["In", "4d", 0, 0.5, 0.25], ["Te", "2a", 0, 0, 0], ["Se", "8h", 0.1891, 0.3236, 0]], "relaxed_in": "r²SCAN+rVV10", "starting_structure": "a calculated one from the Alexandria database"}, "values": {"host_band_gap_eV": 2.05, "stable_charges": [1, 0, -1], "transition_levels": [{"charges": "+1/0", "above_valence_band_eV": 0.67, "below_conduction_band_eV": 1.38}, {"charges": "0/-1", "above_valence_band_eV": 1.55, "below_conduction_band_eV": 0.5}]}, "ground_state": {"method": "r²SCAN+rVV10", "program": "our DFT code", "energy_above_hull_meV_per_atom": 0, "magnetic_order": "none"}, "notes_on_the_results": {"notes": ["As the Fermi level rises through the gap, the defect's charge goes from +1 to 0, then −1. (+1/0) lies 0.67 eV above the valence-band top and 1.38 eV below the conduction-band bottom. (0/−1) lies 1.55 eV above the valence-band top and 0.50 eV below the conduction-band bottom.", "Counting from the valence-band top, the study from r²SCAN+rVV10's energies, in the same gap, has (+1/0) at 0.63 eV; (0/−1) at 1.49 eV.", "At a charge of −1, it has 4 Se at 2.70 to 2.72 Å, where Te had 4 Se at 2.84 Å. At a charge of 0, with one unpaired electron and 78% of the atoms' spin on one As, it has 4 Se at 2.71 Å, where Te had 4 Se at 2.84 Å, and lies 0.4 Å off the site. At a charge of +1, it has 4 Se at 2.64 Å, where Te had 4 Se at 2.84 Å, and lies 0.8 Å off the site."]}, "run_times": {"this_property": ["Our DFT code, r²SCAN single point, 2 runs (7 atoms): 5 s (45 k-points) and 33 s (192 k-points) on 4 vCPUs (Intel Xeon Platinum 8488C).", "Our DFT code, r²SCAN single point with band energies, 5 runs (7 atoms): from 5 s (45 k-points, bands at 43 k-points) to 15 s (45 k-points, bands at 57 k-points) on 4 vCPUs, summing to 53 s.", "Our DFT code, HSE06 single point with band energies (7 atoms, 45 k-points, bands at 7 k-points): 72 s on 16 vCPUs (Intel Xeon).", "Our DFT code, r²SCAN DFPT Γ-point phonons, permittivity and Born charges with their ground state (7 atoms, 72 k-points, 6×6×6 k-mesh for the density and further k-points of its own for the field's response): 3.3 min on 4 vCPUs (Intel Xeon Platinum 8375C).", "pydefect, finite-size charge corrections, 10 runs: 2 to 3 s each on 4 vCPUs (AMD EPYC), summing to 28 s.", "Its runs, timed or not, include those on the perfect crystal, and the semilocal search for the defect's structures."]}}